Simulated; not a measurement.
{"formula": "V6GaGe", "space_group": "Pm-3", "property": "electric field gradients and quadrupole couplings", "method": {"name": "r²SCAN", "program": "dft", "known_error": "In our tests on 74 crystals, none a known magnet or with a U, 83 quadrupole couplings lay typically 10% from the measured ones, but small ones can be far off, and in four salts with nearly degenerate d orbitals Fe's Mössbauer splittings were mostly 1.6 to 3 times too large."}, "notes": ["The gradients are for atoms at rest. Vzz is the tensor's principal value of largest size. A coupling is the size of eQVzz/h, for the isotope's tabulated quadrupole moment Q (Stone, IAEA, INDC(NDS)-0833, 2021)."], "caution": "Some of these results are doubtful; see the notes after them.", "values": {"sites": {"V": {"Vzz_1e21_V_per_m2": -1.27, "asymmetry": 0.23, "Vzz_axis": "at 90° to its shortest bond (to V)", "isotope": "51V", "quadrupole_coupling_size_MHz": 1.59, "highest_NQR_line_MHz": 0.339}, "Ga": {"Vzz_1e21_V_per_m2": 0.18, "asymmetry": 0.16, "isotope": "69Ga", "quadrupole_coupling_size_MHz": 0.748, "highest_NQR_line_MHz": 0.375}, "Ge": {"Vzz_1e21_V_per_m2": 0.08, "asymmetry": 0.08, "isotope": "73Ge", "quadrupole_coupling_size_MHz": 0.368, "highest_NQR_line_MHz": 0.061}}}, "structure": {"cell": {"a": 4.768}, "sites": [["V", "6f", 0.251, 0, 0.5], ["Ga", "1a", 0, 0, 0], ["Ge", "1b", 0.5, 0.5, 0.5]], "relaxed_in": "r²SCAN", "starting_structure": "a calculated one from the Materials Project"}, "ground_state": {"method": "r²SCAN", "program": "dft", "energy_above_hull_meV_per_atom": 25, "magnetic_order": "antiferromagnetic", "kind_of_order_is_decided_in_this_method": false}, "notes_on_the_results": {"notes": ["By Löwdin's projections, V's d orbitals hold 4.01 electrons, and dxy + dx²−y² − (dxz + dyz)/2 − dz² is +0.04, with z along the axis of Vzz. These counts move charge from anions to cations, so they compare only between sites with like neighbours, and to about 0.03 electron. A positive imbalance makes Vzz more positive, but uneven p orbitals, which aren't counted, often outweigh it.", "At Ga and Ge, a coarser mesh of k-points may change the gradient by up to a quarter, or by 0.04 × 10²¹ V/m² where it is small.", "The gradients are those of the magnetic state, whose order, uneven filling of the orbitals or slight distortion can give a site a gradient or an asymmetry that the structure's symmetry forbids. Where it makes a site's atoms differ, the largest is given. Vzz runs from −1.27 to −1.21 at V. An NQR line leaves out the hyperfine field of that order, which would split it.", "The remaining notes are on the crystal's structure and ground state.", "The magnetic order is undecided, since the lowest states are too close to rank with confidence. DFT often gives a metal weak moments that the real one lacks, so this one's may not be real.", "In its magnetic order, a distortion shifts atoms by up to 0.01 Å, which is averaged out in the structure that is given."]}, "run_times": {"this_property": ["r²SCAN single point with electric field gradients, 2 runs (16 atoms, spin-polarised): 94 s (448 k-points) and 3.0 min (900 k-points) on 16 vCPUs (AMD EPYC).", "r²SCAN single point (16 atoms, 432 k-points, spin-polarised): 96 s on 16 vCPUs (AMD EPYC).", "Together these used 99 vCPU-minutes."]}}